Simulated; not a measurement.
{"material": "ScZn on GaN(000-1)", "family": "contacts to nitride semiconductors", "design": {"semiconductor": "GaN", "face": "(000-1)", "contact": "ScZn"}, "name": "ScZn on GaN(000-1)", "semiconductor": "GaN", "semiconductor_face": "(000-1)", "contact": "ScZn", "contact_structure": "relaxed from COD 1527719", "contact_space_group": "Pm-3m", "spin": "none, so any magnetic order is left out", "terminating_element": null, "segregated_element": null, "method": "Periodic cells of alternating semiconductor and contact, each with two interfaces and its own orientation of the contact, which takes the strain. The learned potential PET-MAD chose each cell's endings and arrangement. Our DFT code then relaxed all but the semiconductor's middle in r²SCAN (PAW, 480 eV). A barrier joins r²SCAN's Fermi level to the bulk's HSE06 band edges through the electrostatic potential in that middle, with spin–orbit coupling in the valence edge. It is the named face's, and the interface energy is the mean of that face's and the opposite one's. The interface energy is against the bulk semiconductor and the strained contact, whose strain energy is the learned potential's, at the chemical potentials given, which are in the middle of any range that is left free, and against the pure element for any added atoms. That with no reservoir has each cell at the potentials that favour it least, of those that the two crystals allow. A relaxation has settled once its forces are under 0.12 eV/Å and the next step promises under 0.03 eV, or once they are under 0.35 eV/Å and two steps have gained under 0.03 eV.", "check_against_measurements": {"summary": "This method failed its comparison with measurements on such contacts. Against published electron barriers of 13 contacts on GaN and AlN, it was 1.16 eV off (root mean square), though studies of n-type and p-type layers differ by more than that among themselves. Within one study, the difference between two contacts was 1.00 eV off, which is worse than the 0.42 eV of predicting none. AlGaN₂, BN, most compounds and interface energies are unchecked. That comparison came before the search was made to favour stoichiometric faces, and a rerun of most of its cases was still worse than predicting none. The calculated gaps of GaN and AlN are 3.15 and 5.61 eV, against a measured 3.43 (Liu et al., MRS Proceedings) and 6.02 (Physical Review B 82, 075208, 2010). So these values are this method's, and aren't known to be a real contact's.", "properties": {}}, "notes": ["on this polar face the barrier is rough, as the potential's slope in the semiconductor's middle is followed in a straight line to the face", "every interface is clean and at 0 K; the search lets the outer 3 to 4 Å of each crystal mix, which for a reactive metal can take up most or all of the contact, as that may be only 11 Å thick", "the search is short and can miss the lowest arrangement, and the barriers have no image lowering or band bending", "the k-mesh is shifted to leave out the zone's centre, so states at a band's very edge aren't sampled; a negative barrier means that the Fermi level lies in the band, and its size is rough", "VASP supplied the band edges' small steps from the k-mesh to the true extrema, and the spin–orbit shift", "in choosing the cells, any more or less N than a stoichiometric face has was priced at whichever end of the semiconductor's range of chemical potentials favours it least", "the search could add or remove outer atoms, so the element that meets the contact needn't be the one that usually ends this face"], "caution": "Some of these results are doubtful; see the notes after them.", "electron_barrier_eV": 0.24, "hole_barrier_eV": 2.91, "hse06_band_gap_eV": 3.15, "interface_energy_J_per_m2": -0.05, "interface_energy_with_no_reservoir_J_per_m2": 0.56, "values_are": "means over the cells", "cells_without_a_result": 0, "barrier_standard_error_eV": 0.19, "barrier_standard_error_is": "from the 0.27 eV by which such a contact's cells usually scatter", "chemical_potentials_against_the_elements_eV": {"Ga": -0.65, "N": -0.65, "Sc": -0.43, "Zn": -0.43}, "cells": [{"contact_face": "(110)", "contact_strains_percent": [4.7, -6.2], "area_angstrom2": 61.6, "formula": "Ga57N62Sc25Zn22", "electron_barrier_eV": 0.11, "hole_barrier_eV": 3.04, "interface_energy_J_per_m2": -0.16, "rough_electron_barrier_at_the_opposite_face_eV": 0.93, "depth_of_the_deepest_atom_whose_bonding_differs_from_the_bulks_angstrom": 5.2, "k_mesh": [6, 2, 1], "largest_force_eV_per_angstrom": 0.107, "relaxation_settled": true, "thickest_mixed_layer_angstrom": 2.1, "contact_atoms": 47, "contact_atoms_over_3.6_angstrom_from_the_semiconductors": 22, "structure_from_the_learned_potential": {"lattice_angstrom": [[4.783, 2.761, 0.0], [-7.971, 8.284, 0.0], [1.421, -4.371, 36.2]], "species": ["Zn", "Zn", "Zn", "Sc", "Sc", "Sc", "Zn", "Sc", "N", "Zn", "N", "Sc", "N", "Ga", "Sc", "Sc", "Zn", "Sc", "N", "N", "Zn", "N", "Ga", "N", "Ga", "Ga", "N", "Ga", "Ga", "N", "Ga", "N", "N", "N", "Ga", "Ga", "Ga", "Ga", "Ga", "Ga", "Ga", "Ga", "N", "N", "N", "N", "N", "N", "N", "Ga", "Ga", "Ga", "Ga", "Ga", "Ga", "Ga", "N", "N", "N", "N", "N", "N", "N", "Ga", "Ga", "Ga", "Ga", "Ga", "Ga", "Ga", "N", "N", "N", "N", "N", "N", "N", "Ga", "Ga", "Ga", "Ga", "Ga", "Ga", "Ga", "N", "N", "N", "N", "N", "N", "N", "Ga", "Ga", "Ga", "Ga", "Ga", "Ga", "Ga", "N", "N", "N", "N", "N", "N", "N", "Ga", "Ga", "Ga", "Ga", "Ga", "Ga", "Ga", "N", "N", "N", "N", "N", "N", "N", "Ga", "Ga", "Ga", "Ga", "Ga", "Ga", "Ga", "N", "N", "N", "N", "N", "N", "N", "Sc", "Sc", "Sc", "Sc", "Sc", "N", "Zn", "Zn", "Zn", "Sc", "Zn", "Zn", "Zn", "Sc", "Sc", "Sc", "Zn", "Sc", "Zn", "Sc", "Zn", "Sc", "Zn", "Sc", "Zn", "Sc", "Zn", "Sc", "Zn", "Sc", "Zn", "Sc", "Zn"], "cartesian_positions_angstrom": [[-0.583, 8.381, -14.42], [0.964, 3.028, -14.082], [-2.058, 3.987, -14.044], [0.047, 5.649, -13.494], [3.618, 3.953, -13.674], [-2.835, 6.736, -13.528], [-2.972, 9.58, -13.646], [-5.697, 8.778, -13.516], [-1.683, 5.355, -12.276], [-5.438, 6.19, -12.172], [3.538, 3.922, -11.637], [-1.455, 3.238, -11.245], [-5.868, 9.176, -11.448], [-4.035, 8.275, -11.327], [-7.647, 8.229, -10.946], [1.774, 2.93, -11.236], [-0.148, 5.649, -10.381], [-3.173, 5.62, -10.581], [-3.121, 3.666, -10.1], [0.185, 3.659, -10.104], [-1.458, 7.89, -10.209], [-0.036, -0.149, -8.916], [-3.311, 8.967, -8.451], [1.651, 2.636, -7.471], [0.08, 3.581, -8.176], [-3.128, 3.557, -8.148], [-3.211, 5.444, -7.547], [-1.575, 6.363, -8.128], [-6.641, 8.977, -7.715], [-1.704, 8.248, -7.489], [3.407, 3.455, -7.75], [-1.523, 2.638, -7.503], [-4.865, 8.212, -7.521], [0.03, 5.437, -7.481], [-4.874, 6.361, -8.198], [-4.754, 8.275, -5.507], [-3.2, 5.511, -5.538], [-1.626, 8.291, -5.52], [-1.589, 2.761, -5.512], [0.002, 5.51, -5.522], [0.008, 0.038, -5.543], [1.593, 2.755, -5.464], [-6.342, 9.203, -4.85], [-4.789, 6.43, -4.904], [-3.193, 9.225, -4.883], [-3.19, 3.677, -4.898], [-1.603, 6.435, -4.904], [3.173, 3.697, -4.853], [-0.004, 3.676, -4.879], [-6.377, 9.204, -2.917], [-4.783, 6.443, -2.917], [-3.188, 9.204, -2.917], [-3.188, 3.682, -2.917], [-1.594, 6.443, -2.917], [3.188, 3.682, -2.917], [0.0, 3.682, -2.917], [-4.783, 8.284, -2.277], [-3.188, 5.522, -2.277], [-1.594, 8.284, -2.277], [-1.594, 2.761, -2.277], [0.0, 5.522, -2.277], [0.0, 0.0, -2.277], [1.594, 2.761, -2.277], [-4.783, 8.284, -0.32], [-3.188, 5.522, -0.32], [-1.594, 8.284, -0.32], [-1.594, 2.761, -0.32], [0.0, 5.522, -0.32], [0.0, 0.0, -0.32], [1.594, 2.761, -0.32], [-6.377, 9.204, 0.32], [-4.783, 6.443, 0.32], [-3.188, 9.204, 0.32], [-3.188, 3.682, 0.32], [-1.594, 6.443, 0.32], [3.188, 3.682, 0.32], [0.0, 3.682, 0.32], [-6.377, 9.204, 2.277], [-4.783, 6.443, 2.277], [-3.188, 9.204, 2.277], [-3.188, 3.682, 2.277], [-1.594, 6.443, 2.277], [3.188, 3.682, 2.277], [0.0, 3.682, 2.277], [-4.783, 8.284, 2.917], [-3.188, 5.522, 2.917], [-1.594, 8.284, 2.917], [-1.594, 2.761, 2.917], [0.0, 5.522, 2.917], [0.0, 0.0, 2.917], [1.594, 2.761, 2.917], [-4.783, 8.288, 4.865], [-3.188, 5.534, 4.852], [-1.599, 8.297, 4.86], [-1.589, 2.758, 4.852], [0.004, 5.532, 4.851], [-0.001, -0.005, 4.861], [1.598, 2.755, 4.86], [-6.382, 9.196, 5.525], [-4.782, 6.443, 5.526], [-3.193, 9.203, 5.541], [-3.181, 3.693, 5.501], [-1.592, 6.452, 5.51], [3.189, 3.681, 5.517], [0.001, 3.69, 5.497], [-3.154, 3.71, 7.416], [0.01, 3.691, 7.414], [-1.584, 6.476, 7.429], [-4.785, 6.452, 7.458], [3.191, 3.666, 7.452], [-6.409, 9.172, 7.464], [-3.212, 9.205, 7.489], [0.027, 5.557, 8.063], [1.573, 2.75, 8.069], [-1.582, 2.778, 8.086], [-3.158, 5.54, 8.117], [-1.589, 8.288, 8.139], [-4.809, 8.27, 8.14], [-3.218, 11.03, 8.165], [0.096, 5.589, 9.936], [1.565, 2.705, 9.976], [-1.516, 2.729, 9.991], [-3.145, 5.618, 10.02], [-1.585, 8.339, 10.066], [-4.864, 8.248, 10.08], [4.69, 2.721, 10.146], [3.077, 3.699, 10.698], [0.019, 3.776, 10.724], [1.518, 0.91, 10.732], [-3.241, 9.126, 10.75], [-4.73, 6.395, 10.82], [-3.112, 3.728, 10.842], [-1.507, 6.464, 10.869], [-1.413, 4.628, 12.158], [1.686, 4.422, 12.278], [0.11, 7.299, 12.376], [-3.256, 8.083, 12.595], [1.432, 1.127, 12.831], [0.113, 5.439, 13.271], [3.837, 2.497, 13.312], [-5.697, 6.838, 13.397], [-0.87, 2.301, 13.844], [-0.535, 4.757, 15.096], [-4.867, 8.794, 15.18], [-2.981, 3.498, 14.709], [-1.407, 7.563, 15.251], [-3.764, 6.162, 15.27], [-7.245, 7.348, 15.417], [2.415, 3.31, 15.399], [0.307, 1.74, 15.828], [-3.005, 8.122, 17.741], [-5.382, 6.648, 17.569], [0.221, 6.68, 17.55], [-2.234, 5.44, 17.512], [2.008, 1.118, 17.81], [4.197, 2.808, 17.65], [-1.61, 2.684, 17.555], [0.873, 3.837, 17.728], [-3.828, 6.081, 19.949], [-1.346, 7.451, 20.12], [-0.883, 4.681, 19.89], [-3.189, 3.186, 20.114], [-7.118, 7.411, 19.932], [-4.746, 8.777, 20.374], [2.607, 3.285, 19.943], [0.168, 1.955, 20.083]]}, "structure_relaxed_in_r2scan": {"lattice_angstrom": [[4.783, 2.761, 0.0], [-7.971, 8.284, 0.0], [1.469, -4.411, 36.207]], "species": ["Zn", "Zn", "Zn", "Sc", "Sc", "Sc", "Zn", "Sc", "N", "Zn", "N", "Sc", "N", "Ga", "Sc", "Sc", "Zn", "Sc", "N", "N", "Zn", "N", "Ga", "N", "Ga", "Ga", "N", "Ga", "Ga", "N", "Ga", "N", "N", "N", "Ga", "Ga", "Ga", "Ga", "Ga", "Ga", "Ga", "Ga", "N", "N", "N", "N", "N", "N", "N", "Ga", "Ga", "Ga", "Ga", "Ga", "Ga", "Ga", "N", "N", "N", "N", "N", "N", "N", "Ga", "Ga", "Ga", "Ga", "Ga", "Ga", "Ga", "N", "N", "N", "N", "N", "N", "N", "Ga", "Ga", "Ga", "Ga", "Ga", "Ga", "Ga", "N", "N", "N", "N", "N", "N", "N", "Ga", "Ga", "Ga", "Ga", "Ga", "Ga", "Ga", "N", "N", "N", "N", "N", "N", "N", "Ga", "Ga", "Ga", "Ga", "Ga", "Ga", "Ga", "N", "N", "N", "N", "N", "N", "N", "Ga", "Ga", "Ga", "Ga", "Ga", "Ga", "Ga", "N", "N", "N", "N", "N", "N", "N", "Sc", "Sc", "Sc", "Sc", "Sc", "N", "Zn", "Zn", "Zn", "Sc", "Zn", "Zn", "Zn", "Sc", "Sc", "Sc", "Zn", "Sc", "Zn", "Sc", "Zn", "Sc", "Zn", "Sc", "Zn", "Sc", "Zn", "Sc", "Zn", "Sc", "Zn", "Sc", "Zn"], "cartesian_positions_angstrom": [[-0.617, 8.376, -14.432], [1.008, 3.097, -14.068], [-2.154, 3.978, -14.019], [-0.06, 5.658, -13.575], [3.716, 3.97, -13.669], [-2.906, 6.739, -13.56], [-2.923, 9.635, -13.577], [-5.662, 8.893, -13.486], [-1.788, 5.307, -12.335], [-5.521, 6.253, -12.199], [3.568, 3.974, -11.634], [-1.45, 3.27, -11.258], [-5.811, 9.269, -11.401], [-3.988, 8.335, -11.352], [-7.624, 8.331, -10.957], [1.78, 3.016, -11.264], [-0.163, 5.704, -10.403], [-3.255, 5.588, -10.644], [-3.113, 3.672, -10.079], [0.171, 3.72, -10.097], [-1.502, 7.942, -10.232], [-0.045, -0.148, -8.908], [-3.291, 8.96, -8.459], [1.641, 2.636, -7.473], [0.068, 3.604, -8.189], [-3.133, 3.569, -8.145], [-3.209, 5.441, -7.516], [-1.6, 6.384, -8.13], [-6.63, 8.979, -7.745], [-1.71, 8.249, -7.454], [3.385, 3.456, -7.787], [-1.524, 2.632, -7.499], [-4.866, 8.21, -7.525], [0.02, 5.449, -7.481], [-4.882, 6.346, -8.238], [-4.754, 8.274, -5.524], [-3.2, 5.512, -5.542], [-1.624, 8.291, -5.514], [-1.591, 2.758, -5.518], [-0.001, 5.512, -5.526], [0.012, 0.039, -5.548], [1.593, 2.75, -5.472], [-6.337, 9.205, -4.837], [-4.786, 6.435, -4.886], [-3.195, 9.227, -4.872], [-3.189, 3.676, -4.887], [-1.601, 6.434, -4.885], [3.169, 3.697, -4.845], [-0.004, 3.674, -4.875], [-6.377, 9.204, -2.917], [-4.783, 6.443, -2.917], [-3.188, 9.204, -2.917], [-3.188, 3.682, -2.917], [-1.594, 6.443, -2.917], [3.188, 3.682, -2.917], [0.0, 3.682, -2.917], [-4.783, 8.284, -2.277], [-3.188, 5.522, -2.277], [-1.594, 8.284, -2.277], [-1.594, 2.761, -2.277], [0.0, 5.522, -2.277], [0.0, 0.0, -2.277], [1.594, 2.761, -2.277], [-4.783, 8.284, -0.32], [-3.188, 5.522, -0.32], [-1.594, 8.284, -0.32], [-1.594, 2.761, -0.32], [0.0, 5.522, -0.32], [0.0, 0.0, -0.32], [1.594, 2.761, -0.32], [-6.377, 9.204, 0.32], [-4.783, 6.443, 0.32], [-3.188, 9.204, 0.32], [-3.188, 3.682, 0.32], [-1.594, 6.443, 0.32], [3.188, 3.682, 0.32], [0.0, 3.682, 0.32], [-6.377, 9.204, 2.277], [-4.783, 6.443, 2.277], [-3.188, 9.204, 2.277], [-3.188, 3.682, 2.277], [-1.594, 6.443, 2.277], [3.188, 3.682, 2.277], [0.0, 3.682, 2.277], [-4.783, 8.284, 2.917], [-3.188, 5.522, 2.917], [-1.594, 8.284, 2.917], [-1.594, 2.761, 2.917], [0.0, 5.522, 2.917], [0.0, 0.0, 2.917], [1.594, 2.761, 2.917], [-4.787, 8.281, 4.874], [-3.19, 5.529, 4.86], [-1.601, 8.292, 4.869], [-1.59, 2.753, 4.861], [0.002, 5.526, 4.858], [-0.005, -0.009, 4.87], [1.596, 2.751, 4.87], [-6.386, 9.192, 5.517], [-4.783, 6.438, 5.521], [-3.196, 9.199, 5.531], [-3.182, 3.687, 5.492], [-1.592, 6.446, 5.498], [3.187, 3.678, 5.518], [-0.0, 3.686, 5.494], [-3.157, 3.702, 7.424], [0.008, 3.684, 7.431], [-1.586, 6.465, 7.434], [-4.789, 6.444, 7.475], [3.189, 3.66, 7.475], [-6.41, 9.166, 7.474], [-3.217, 9.197, 7.498], [0.027, 5.55, 8.055], [1.57, 2.74, 8.064], [-1.585, 2.772, 8.082], [-3.159, 5.53, 8.099], [-1.6, 8.276, 8.116], [-4.812, 8.267, 8.132], [-3.215, 11.023, 8.159], [0.092, 5.585, 9.96], [1.56, 2.698, 9.996], [-1.523, 2.729, 10.014], [-3.149, 5.599, 10.033], [-1.592, 8.307, 10.072], [-4.862, 8.228, 10.106], [4.693, 2.709, 10.174], [3.076, 3.692, 10.663], [0.024, 3.771, 10.697], [1.521, 0.903, 10.742], [-3.239, 9.112, 10.738], [-4.753, 6.371, 10.739], [-3.117, 3.727, 10.829], [-1.498, 6.442, 10.826], [-1.431, 4.627, 12.186], [1.673, 4.399, 12.339], [0.111, 7.311, 12.471], [-3.226, 8.192, 12.677], [1.422, 1.09, 12.864], [0.112, 5.416, 13.258], [3.775, 2.543, 13.323], [-5.598, 6.848, 13.468], [-0.87, 2.333, 13.835], [-0.51, 4.784, 15.125], [-4.924, 8.777, 15.268], [-2.952, 3.473, 14.799], [-1.296, 7.61, 15.413], [-3.636, 6.172, 15.247], [-7.308, 7.33, 15.421], [2.408, 3.305, 15.443], [0.296, 1.728, 15.839], [-3.001, 8.168, 17.779], [-5.357, 6.663, 17.481], [0.268, 6.708, 17.586], [-2.199, 5.487, 17.53], [2.039, 1.139, 17.83], [4.233, 2.83, 17.663], [-1.601, 2.723, 17.534], [0.877, 3.851, 17.754], [-3.848, 6.122, 19.923], [-1.341, 7.481, 20.079], [-0.908, 4.704, 19.937], [-3.185, 3.163, 20.147], [-7.067, 7.448, 19.926], [-4.704, 8.803, 20.444], [2.636, 3.311, 19.943], [0.159, 2.034, 19.994]]}}, {"contact_face": "(111)", "contact_strains_percent": [3.4, 3.4], "area_angstrom2": 61.6, "formula": "Ga58N64Sc20Zn18", "electron_barrier_eV": 0.38, "hole_barrier_eV": 2.78, "interface_energy_J_per_m2": 0.06, "rough_electron_barrier_at_the_opposite_face_eV": -0.12, "depth_of_the_deepest_atom_whose_bonding_differs_from_the_bulks_angstrom": 5.2, "k_mesh": [4, 4, 1], "largest_force_eV_per_angstrom": 0.119, "relaxation_settled": true, "thickest_mixed_layer_angstrom": 3.9, "contact_atoms": 38, "contact_atoms_over_3.6_angstrom_from_the_semiconductors": 17, "structure_from_the_learned_potential": {"lattice_angstrom": [[6.377, 5.523, 0.0], [-7.971, 2.761, 0.0], [4.157, -0.797, 35.4]], "species": ["Zn", "Zn", "Zn", "Zn", "N", "Sc", "Sc", "Zn", "Zn", "Sc", "Sc", "N", "Ga", "N", "N", "Ga", "N", "Ga", "Sc", "N", "Ga", "Sc", "N", "N", "Ga", "Ga", "N", "N", "Ga", "N", "N", "Ga", "N", "N", "Ga", "Ga", "N", "Ga", "Ga", "Ga", "Ga", "Ga", "Ga", "Ga", "Ga", "N", "N", "N", "N", "N", "N", "N", "Ga", "Ga", "Ga", "Ga", "Ga", "Ga", "Ga", "N", "N", "N", "N", "N", "N", "N", "Ga", "Ga", "Ga", "Ga", "Ga", "Ga", "Ga", "N", "N", "N", "N", "N", "N", "N", "Ga", "Ga", "Ga", "Ga", "Ga", "Ga", "Ga", "N", "N", "N", "N", "N", "N", "N", "Ga", "Ga", "Ga", "Ga", "Ga", "Ga", "Ga", "N", "N", "N", "N", "N", "N", "N", "Ga", "Ga", "Ga", "Ga", "Ga", "Ga", "Ga", "N", "N", "N", "N", "N", "N", "N", "Ga", "Ga", "Ga", "Ga", "Ga", "Sc", "Sc", "N", "N", "N", "N", "N", "N", "N", "Sc", "Sc", "Sc", "Zn", "Zn", "Zn", "Zn", "Zn", "Zn", "Sc", "Sc", "Sc", "Zn", "Zn", "Zn", "Sc", "Sc", "Sc", "Zn", "Zn", "Zn", "Sc", "Sc", "Sc"], "cartesian_positions_angstrom": [[3.894, 5.768, -15.106], [-1.446, 4.929, -15.153], [-5.901, 3.495, -14.894], [-0.561, 1.808, -15.643], [1.586, 4.089, -14.069], [1.298, 6.214, -13.953], [-4.489, 6.02, -13.762], [-1.925, 8.308, -13.712], [-2.765, 3.531, -13.473], [0.076, 3.024, -13.203], [3.736, 5.728, -11.729], [1.814, 6.52, -11.94], [-4.707, 2.917, -11.793], [3.466, 3.618, -11.66], [-2.921, 3.653, -11.47], [6.546, 5.7, -11.302], [0.239, 3.55, -11.211], [-2.943, 5.54, -10.917], [0.439, 5.569, -10.718], [-6.076, 3.568, -10.604], [1.965, 2.784, -10.711], [-1.467, 2.963, -10.168], [-1.309, 6.599, -10.753], [-1.45, 0.931, -10.191], [-6.093, 3.614, -8.58], [-1.392, 0.86, -8.254], [-2.924, 5.438, -8.984], [1.982, 2.803, -8.788], [-1.34, 6.534, -8.727], [-1.386, 2.836, -7.695], [0.355, 5.524, -8.492], [0.598, 3.644, -7.698], [-1.339, 8.246, -7.727], [-4.588, 2.799, -7.595], [3.585, 3.49, -7.939], [-3.017, 4.008, -7.692], [3.427, 5.439, -7.517], [1.88, 6.454, -7.939], [-4.791, 2.807, -5.546], [-3.268, 5.494, -5.611], [-1.571, 2.733, -5.54], [-0.026, 5.513, -5.238], [0.089, -0.007, -5.672], [1.553, 2.859, -5.57], [3.27, 5.483, -5.504], [-6.37, 3.722, -4.94], [3.176, 3.691, -4.831], [-3.176, 3.631, -4.888], [-1.625, 6.455, -4.963], [-1.518, 0.899, -4.958], [-0.074, 3.692, -4.803], [1.611, 6.439, -4.996], [-6.377, 3.682, -2.917], [3.188, 3.682, -2.917], [-3.188, 3.682, -2.917], [-1.594, 6.443, -2.917], [-1.594, 0.92, -2.917], [0.0, 3.682, -2.917], [1.594, 6.443, -2.917], [-4.783, 2.761, -2.277], [-3.188, 5.522, -2.277], [-1.594, 2.761, -2.277], [0.0, 5.522, -2.277], [0.0, 0.0, -2.277], [1.594, 2.761, -2.277], [3.188, 5.522, -2.277], [-4.783, 2.761, -0.32], [-3.188, 5.522, -0.32], [-1.594, 2.761, -0.32], [0.0, 5.522, -0.32], [0.0, 0.0, -0.32], [1.594, 2.761, -0.32], [3.188, 5.522, -0.32], [-6.377, 3.682, 0.32], [3.188, 3.682, 0.32], [-3.188, 3.682, 0.32], [-1.594, 6.443, 0.32], [-1.594, 0.92, 0.32], [0.0, 3.682, 0.32], [1.594, 6.443, 0.32], [-6.377, 3.682, 2.277], [3.188, 3.682, 2.277], [-3.188, 3.682, 2.277], [-1.594, 6.443, 2.277], [-1.594, 0.92, 2.277], [0.0, 3.682, 2.277], [1.594, 6.443, 2.277], [-4.783, 2.761, 2.917], [-3.188, 5.522, 2.917], [-1.594, 2.761, 2.917], [0.0, 5.522, 2.917], [0.0, 0.0, 2.917], [1.594, 2.761, 2.917], [3.188, 5.522, 2.917], [-4.782, 2.765, 4.858], [-3.19, 5.523, 4.858], [-1.586, 2.769, 4.856], [-0.002, 5.52, 4.859], [0.007, 0.001, 4.863], [1.593, 2.77, 4.866], [3.183, 5.524, 4.858], [-6.37, 3.69, 5.507], [3.194, 3.686, 5.52], [-3.183, 3.679, 5.51], [-1.596, 6.436, 5.509], [-1.6, 0.926, 5.488], [-0.003, 3.69, 5.541], [1.587, 6.446, 5.516], [-1.592, 0.914, 7.406], [-3.177, 3.665, 7.435], [-1.589, 6.438, 7.437], [1.579, 6.46, 7.446], [3.172, 3.669, 7.455], [-6.375, 3.721, 7.443], [0.01, 3.694, 7.493], [-1.596, 8.286, 8.034], [3.186, 5.533, 8.083], [-3.182, 5.498, 8.111], [-4.775, 2.78, 8.106], [-1.595, 2.732, 8.136], [1.59, 2.778, 8.143], [-0.003, 5.556, 8.171], [3.133, 5.554, 9.985], [-3.227, 5.431, 10.016], [-4.771, 2.8, 10.026], [-1.59, 2.679, 10.056], [0.028, 5.621, 10.123], [-1.588, 8.282, 10.081], [1.587, 2.87, 10.279], [1.634, 6.511, 10.77], [3.351, 3.78, 10.774], [-0.18, 3.804, 10.82], [-6.306, 3.66, 10.755], [-3.137, 3.598, 10.881], [-1.7, 6.33, 10.937], [-1.748, 0.902, 10.97], [-1.56, 4.517, 12.153], [4.613, 4.577, 12.169], [-3.568, 1.783, 12.393], [-6.211, 3.624, 12.686], [0.674, 2.736, 14.088], [-2.072, 6.275, 14.42], [-6.279, 2.278, 14.692], [-1.928, 3.326, 14.702], [2.889, 4.772, 14.442], [0.296, 5.024, 15.6], [-4.497, 4.622, 14.723], [-1.19, 0.555, 15.403], [1.034, 2.063, 16.54], [-3.919, 1.601, 15.952], [-2.446, 5.554, 16.652], [-6.651, 2.064, 17.45], [3.026, 4.101, 17.292], [-1.697, 3.008, 17.536], [0.345, 4.875, 18.572], [-4.477, 3.973, 17.383], [-1.189, 0.331, 18.438], [0.958, 2.12, 19.343], [-3.876, 1.164, 19.036], [-2.428, 5.784, 19.33]]}, "structure_relaxed_in_r2scan": {"lattice_angstrom": [[6.377, 5.523, 0.0], [-7.971, 2.761, 0.0], [4.142, -1.089, 35.32]], "species": ["Zn", "Zn", "Zn", "Zn", "N", "Sc", "Sc", "Zn", "Zn", "Sc", "Sc", "N", "Ga", "N", "N", "Ga", "N", "Ga", "Sc", "N", "Ga", "Sc", "N", "N", "Ga", "Ga", "N", "N", "Ga", "N", "N", "Ga", "N", "N", "Ga", "Ga", "N", "Ga", "Ga", "Ga", "Ga", "Ga", "Ga", "Ga", "Ga", "N", "N", "N", "N", "N", "N", "N", "Ga", "Ga", "Ga", "Ga", "Ga", "Ga", "Ga", "N", "N", "N", "N", "N", "N", "N", "Ga", "Ga", "Ga", "Ga", "Ga", "Ga", "Ga", "N", "N", "N", "N", "N", "N", "N", "Ga", "Ga", "Ga", "Ga", "Ga", "Ga", "Ga", "N", "N", "N", "N", "N", "N", "N", "Ga", "Ga", "Ga", "Ga", "Ga", "Ga", "Ga", "N", "N", "N", "N", "N", "N", "N", "Ga", "Ga", "Ga", "Ga", "Ga", "Ga", "Ga", "N", "N", "N", "N", "N", "N", "N", "Ga", "Ga", "Ga", "Ga", "Ga", "Sc", "Sc", "N", "N", "N", "N", "N", "N", "N", "Sc", "Sc", "Sc", "Zn", "Zn", "Zn", "Zn", "Zn", "Zn", "Sc", "Sc", "Sc", "Zn", "Zn", "Zn", "Sc", "Sc", "Sc", "Zn", "Zn", "Zn", "Sc", "Sc", "Sc"], "cartesian_positions_angstrom": [[3.941, 6.032, -14.872], [-1.659, 5.388, -14.859], [-5.886, 3.779, -14.974], [-0.485, 1.906, -15.682], [1.34, 4.446, -14.048], [1.248, 6.544, -14.03], [-4.794, 6.267, -13.695], [-1.858, 8.291, -13.672], [-2.984, 3.767, -13.33], [-0.1, 3.175, -13.306], [3.543, 6.026, -11.787], [1.606, 6.865, -11.95], [-4.932, 3.198, -11.562], [3.254, 3.988, -11.536], [-3.169, 3.922, -11.298], [6.354, 5.952, -11.209], [-0.01, 3.68, -11.271], [-3.215, 5.812, -10.848], [0.161, 5.74, -11.027], [-6.305, 3.873, -10.283], [1.72, 2.786, -11.365], [-1.628, 3.177, -10.158], [-1.579, 6.828, -10.725], [-1.654, 1.142, -10.15], [-6.311, 3.837, -8.333], [-1.525, 1.029, -8.248], [-3.222, 5.695, -8.866], [1.652, 2.899, -7.536], [-1.491, 6.735, -8.792], [-1.526, 3.012, -7.674], [0.26, 5.74, -8.897], [0.122, 4.218, -7.64], [-1.519, 8.346, -7.646], [-4.721, 2.911, -7.527], [3.285, 3.77, -8.002], [-3.167, 4.183, -7.61], [3.259, 5.625, -7.512], [1.687, 6.609, -8.041], [-4.775, 2.753, -5.501], [-3.155, 5.466, -5.533], [-1.555, 2.744, -5.514], [0.009, 5.449, -5.546], [0.043, -0.054, -5.626], [1.633, 2.742, -5.514], [3.215, 5.527, -5.491], [-6.367, 3.66, -4.913], [3.213, 3.68, -4.878], [-3.16, 3.594, -4.825], [-1.569, 6.425, -4.885], [-1.542, 0.893, -4.94], [0.027, 3.591, -4.82], [1.608, 6.429, -4.888], [-6.377, 3.682, -2.917], [3.188, 3.682, -2.917], [-3.188, 3.682, -2.917], [-1.594, 6.443, -2.917], [-1.594, 0.92, -2.917], [0.0, 3.682, -2.917], [1.594, 6.443, -2.917], [-4.783, 2.761, -2.277], [-3.188, 5.522, -2.277], [-1.594, 2.761, -2.277], [0.0, 5.522, -2.277], [0.0, 0.0, -2.277], [1.594, 2.761, -2.277], [3.188, 5.522, -2.277], [-4.783, 2.761, -0.32], [-3.188, 5.522, -0.32], [-1.594, 2.761, -0.32], [0.0, 5.522, -0.32], [0.0, 0.0, -0.32], [1.594, 2.761, -0.32], [3.188, 5.522, -0.32], [-6.377, 3.682, 0.32], [3.188, 3.682, 0.32], [-3.188, 3.682, 0.32], [-1.594, 6.443, 0.32], [-1.594, 0.92, 0.32], [0.0, 3.682, 0.32], [1.594, 6.443, 0.32], [-6.377, 3.682, 2.277], [3.188, 3.682, 2.277], [-3.188, 3.682, 2.277], [-1.594, 6.443, 2.277], [-1.594, 0.92, 2.277], [0.0, 3.682, 2.277], [1.594, 6.443, 2.277], [-4.783, 2.761, 2.917], [-3.188, 5.522, 2.917], [-1.594, 2.761, 2.917], [0.0, 5.522, 2.917], [0.0, 0.0, 2.917], [1.594, 2.761, 2.917], [3.188, 5.522, 2.917], [-4.785, 2.763, 4.87], [-3.193, 5.52, 4.87], [-1.586, 2.766, 4.869], [-0.002, 5.516, 4.872], [0.006, -0.001, 4.875], [1.591, 2.766, 4.879], [3.182, 5.52, 4.871], [-6.372, 3.688, 5.506], [3.19, 3.68, 5.513], [-3.184, 3.676, 5.5], [-1.596, 6.434, 5.498], [-1.598, 0.923, 5.479], [-0.002, 3.686, 5.536], [1.587, 6.444, 5.506], [-1.593, 0.912, 7.418], [-3.177, 3.66, 7.446], [-1.593, 6.435, 7.447], [1.578, 6.455, 7.458], [3.169, 3.664, 7.476], [-6.378, 3.718, 7.47], [0.012, 3.688, 7.516], [-1.6, 8.281, 8.026], [3.185, 5.528, 8.06], [-3.184, 5.494, 8.087], [-4.777, 2.775, 8.092], [-1.593, 2.731, 8.114], [1.59, 2.775, 8.156], [-0.006, 5.55, 8.148], [3.141, 5.553, 9.99], [-3.217, 5.419, 10.02], [-4.768, 2.78, 10.041], [-1.602, 2.666, 10.068], [0.016, 5.611, 10.133], [-1.59, 8.259, 10.104], [1.583, 2.866, 10.351], [1.632, 6.49, 10.752], [3.364, 3.774, 10.736], [-0.193, 3.798, 10.788], [-6.301, 3.641, 10.759], [-3.147, 3.588, 10.833], [-1.704, 6.317, 10.9], [-1.732, 0.886, 10.923], [-1.562, 4.511, 12.189], [4.572, 4.583, 12.213], [-3.645, 1.808, 12.494], [-6.197, 3.653, 12.712], [0.598, 2.704, 14.125], [-2.011, 6.228, 14.348], [-6.252, 2.201, 14.654], [-2.012, 3.258, 14.651], [2.764, 4.897, 14.385], [0.237, 4.992, 15.738], [-4.539, 4.724, 14.666], [-1.261, 0.487, 15.394], [0.967, 2.018, 16.584], [-3.994, 1.617, 15.928], [-2.497, 5.615, 16.599], [-6.676, 2.045, 17.526], [2.929, 4.079, 17.263], [-1.736, 3.008, 17.502], [0.24, 4.808, 18.675], [-4.522, 4.002, 17.316], [-1.194, 0.346, 18.323], [1.054, 2.073, 19.396], [-3.886, 1.054, 18.959], [-2.612, 5.792, 19.266]]}}], "notes_on_the_results": {"notes": ["in cells 1 and 2 one or more of the contact's atoms have at least four N neighbours, as in their nitride, which the mixed layer's thickness can miss; the barrier is that of this reacted interface", "in cells 1 and 2 the two interfaces together hold much more N than the semiconductor's formula gives, as the search could add and remove atoms; a real contact with less N to draw on could have another barrier", "at electron barriers under 0.29 eV the Fermi level is inside r²SCAN's own conduction band, whose electrons may hold the barrier up", "in all of its cells the two crystals have mixed, so the interface isn't abrupt: the barrier there is that of the mixed layer found, and not of the contact's own crystal and face, and the interface energy includes the heat of that reaction, as far as this thin cell and short search let it go", "the search could add or remove atoms at the chemical potentials given, as if from a reservoir, and the interface energy includes what that gained; had the two crystals been their only source, with pure elements left over, the same cells would give 0.56 J/m², or less if those elements reacted in turn"]}, "run_times": ["structure search with the learned potential PET-MAD, 2 runs (160 to 166 atoms): 731 to 782 s each on 16 vCPUs (AMD EPYC).", "r²SCAN relaxation in our DFT code, 2 runs (160 to 166 atoms): 320 to 536 s each on 16 vCPUs (Intel Xeon).", "r²SCAN single point in our DFT code (166 atoms): 1,050 s on 16 vCPUs (Intel Xeon).", "r²SCAN single point in our DFT code (160 atoms): 210 s on 16 vCPUs (Intel Xeon)."]}